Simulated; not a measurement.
{"formula": "Cu2ZrSeS2", "space_group": "C2/m", "property": "elastic stiffness", "method": {"name": "r²SCAN, from the stresses under strains of about 1% with the atoms relaxed, at 0 K", "program": "dft", "known_error": "In our tests of r²SCAN on semiconductors and insulators without moments, the bulk modulus was typically 6% from the measured one (167 crystals), and the shear modulus 4%, mostly too high (57). The strained cells have tetrahedra with Blöchl's correction."}, "notes": ["The constants are the independent ones, in Voigt's notation, with x along a and y in the plane of a and b.", "The first three moduli are a polycrystal's, as Hill's means of Reuss's and Voigt's bounds, and they give the sound speeds and the Debye temperature. The hydrostatic bulk modulus is a single crystal's, in the limit of zero pressure. The minimum conductivity is Cahill's estimate of what vibrations alone would carry in the same solid fully disordered, at high temperature, and isn't the crystal's.", "An elastically stable crystal can still have unstable vibrations.", "The remaining notes are on the crystal's structure and ground state.", "r²SCAN puts Cu's and Ag's filled d levels too high, so such a compound's gap is typically 0.6 to 1.1 eV too narrow, and can close."], "values": {"bulk_modulus_GPa": 61.2, "shear_modulus_GPa": 25.5, "young_modulus_GPa": 67.2, "poisson_ratio": 0.32, "elastically_stable": true, "elastic_constants_GPa": {"C11": 128, "C12": 43.5, "C13": 43.9, "C22": 127, "C23": 40.7, "C33": 81.3, "C44": 13.8, "C55": 35.0, "C66": 21.0, "C15": 15.3, "C25": 13.1, "C35": 15.0, "C46": 1.5}, "density_g_per_cm3": 5.18, "hydrostatic_bulk_modulus_GPa": 56.7, "bulk_modulus_bounds_GPa": [56.7, 65.8], "shear_modulus_bounds_GPa": [23.2, 27.8], "universal_anisotropy_index": 1.2, "bulk_over_shear_modulus": 2.4, "young_moduli_along_x_y_z_GPa": [98.7, 101, 58.4], "linear_compressibilities_along_x_y_z_per_TPa": [4.04, 4.26, 9.34], "longitudinal_sound_speed_km_per_s": 4.29, "transverse_sound_speed_km_per_s": 2.22, "mean_sound_speed_km_per_s": 2.48, "debye_temperature_K": 276, "minimum_lattice_thermal_conductivity_W_per_m_K": 0.67}, "structure": {"cell": {"a": 18.553, "b": 3.791, "c": 6.609, "beta": 94.97}, "sites": [["Cu", "4i", 0.0413, 0, 0.168], ["Cu", "4i", 0.2921, 0, 0.5464], ["Zr", "4i", 0.3501, 0, 0.9563], ["Se", "4i", 0.4194, 0, 0.6313], ["S", "4i", 0.0862, 0, 0.8512], ["S", "4i", 0.2432, 0, 0.2207]], "relaxed_in": "r²SCAN", "starting_structure": "a calculated one from the Open Quantum Materials Database"}, "ground_state": {"method": "r²SCAN", "program": "dft", "energy_above_hull_meV_per_atom": 6, "magnetic_order": "none"}, "run_times": {"this_property": ["r²SCAN relaxation in a fixed cell for the elastic constants, 9 runs (12 atoms, 2,025 k-points): from 62 s (7 steps) to 2.5 min (6 steps) on 16 vCPUs (AMD EPYC), summing to 14 min.", "r²SCAN single point for the elastic constants (12 atoms, 2,025 k-points): 65 s on 16 vCPUs (AMD EPYC).", "Together these used 4.0 vCPU-hours."]}}